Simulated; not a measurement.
{"formula": "CoMn2Te4", "space_group": "C2/m", "property": "relaxed structure and formation energy", "method": {"name": "r²SCAN", "program": "dft", "known_error": "On magnetic metals in our tests, it missed measured formation enthalpies by 0.08 eV per atom and volumes by 2% on average. Its competing phases and elements may have used any of our builds. Put on one zero, their energies agreed within 0.13 meV per atom in nine of ten, but about one magnetic run in fifty ended in another state."}, "notes": ["A learned potential took the relaxation's first steps, and DFT finished it. No distortion of lower symmetry was looked for, except any that an order of spins or orbitals brings, so the crystal may be unstable against one.", "The values with spin–orbit coupling rest on a further run, with no atom moved and the spins started along c. All the others leave it out.", "The hull is built from a list of measured and predicted phases of these elements, in the same method. Most of those were relaxed by a learned potential and then loosely by DFT, which in a few left the potential's cell as it was.", "In our tests the cohesive energies of 22 transition metals missed by 0.4 eV per atom on average, and a compound carries its elements' errors in proportion.", "The states at the Fermi level are averaged over about 0.1 eV.", "A label such as Te1 counts that element's sites, in the structure's order.", "Our list of phases has no other structure of this formula, so none was compared.", "r²SCAN can give a metal moments that are too large, or that the real one lacks, and can choose the wrong order."], "values": {"formation_energy_eV_per_atom": -0.333, "energy_above_hull_meV_per_atom": 85, "cohesive_energy_eV_per_atom": 3.23, "band_gap_eV": 0.0, "states_at_fermi_level_per_eV_per_atom": 0.37, "unenhanced_sommerfeld_coefficient_mJ_per_K2_per_mol_of_atoms": 0.87, "density_g_per_cm3": 6.83, "volume_Å3_per_atom": 23.59, "magnetic_order": "ferromagnetic", "kind_of_order_is_decided_in_this_method": true, "net_moment_μB_per_formula_unit": 9.1, "formation_energy_with_spin_orbit_eV_per_atom": -0.329, "band_gap_with_spin_orbit_eV": 0.0, "states_at_fermi_level_with_spin_orbit_per_eV_per_atom": 0.37, "dimensions_of_bonding": 3, "is_polar": false, "nearest_neighbours_Å": {"Co–Te": 2.69, "Mn–Te": 2.75}, "neighbours": {"Co": "6 Te (2 at 2.69 and 4 at 2.74 Å) and 2 Mn at 2.94 Å [CoTe₆ octahedron, angles 83 to 97°]", "Mn": "6 Te at 2.75 to 2.85 Å and 1 Co at 2.94 Å [MnTe₆ octahedron, angles 83 to 95°]", "Te1": "1 Co at 2.69 Å and 3 Mn (1 at 2.75 and 2 at 2.77 Å)", "Te2": "2 Co at 2.74 Å and 3 Mn (2 at 2.84 and 1 at 2.85 Å)"}, "shortest_distances_of_other_pairs_Å": {"Mn–Mn": 3.85}, "lowest_mixture_of_other_formulas": [{"formula": "MnTe", "space_group": "P4/nmm", "share_of_atoms": 0.571, "formation_energy_eV_per_atom": -0.607, "structure_is_from": "our own calculations"}, {"formula": "CoTe2", "space_group": "Pnnm", "share_of_atoms": 0.429, "formation_energy_eV_per_atom": -0.167, "structure_is_from": "the Materials Project"}], "energy_above_that_mixture_meV_per_atom": 85}, "structure": {"cell": {"a": 13.463, "b": 4.095, "c": 6.984, "beta": 120.92}, "sites": [["Co", "2a", 0, 0, 0], ["Mn", "4i", 0.2539, 0, 0.2702], ["Te", "4i", 0.1128, 0, 0.4479], ["Te", "4i", 0.3767, 0, 0.0387]], "relaxed_in": "r²SCAN", "before_relaxation": {"source": "a calculated one from the Alexandria database", "space_group": "C2/m", "cell": {"a": 13.331, "b": 3.934, "c": 6.794, "beta": 119.19}, "sites": [["Co", "2a", 0, 0, 0], ["Mn", "4i", 0.2549, 0, 0.2761], ["Te", "4i", 0.1108, 0, 0.4467], ["Te", "4i", 0.3742, 0, 0.0326]]}}, "notes_on_the_results": {"notes": ["Through its 6 Te, Co shares faces with 2 Mn, edges with 2 Co, and corners with 12 Mn. Through its 6 Te, Mn shares a face with 1 Co, edges with 6 Mn, and corners with 6 Co.", "The formation energy is relative to ferromagnetic fcc Co (lower in r²SCAN than its usual form), antiferromagnetic δ-Mn (lower in r²SCAN than its usual form) and trigonal Te.", "The MnTe in the mixture lies 49 meV per atom below its usual form, which is in space group P6_3/mmc (COD 1537607)."]}, "run_times": {"relaxation_and_ground_state": ["The learned potential PET-OMat, first guess at the structure, which DFT may not use (7 atoms): 10 s on 4 vCPUs (AMD EPYC).", "r²SCAN single point (7 atoms, 60 k-points, spin-polarised): 14 s on 4 vCPUs (AMD EPYC).", "r²SCAN single point, 25 runs (spin-polarised): from 11 s (7 atoms, 360 k-points, light settings) to 29 s (14 atoms, 180 k-points, light settings) on 16 vCPUs (AMD EPYC), summing to 7.0 min.", "r²SCAN relaxation, 4 runs (spin-polarised): from 20 s (7 atoms, 240 k-points, 6 steps) to 56 s (14 atoms, 135 k-points, 9 steps) on 16 vCPUs (AMD EPYC), summing to 2.1 min.", "r²SCAN single point with band energies (7 atoms, 560 k-points, bands at 372 k-points, spin-polarised): 23 s on 16 vCPUs (AMD EPYC).", "r²SCAN single point with density of states (7 atoms, 135 k-points, 1,080-point k-mesh for the density of states, spin-polarised): 16 s on 16 vCPUs (AMD EPYC).", "r²SCAN+SOC single point with density of states (7 atoms, 135 k-points, 1,080-point k-mesh for the density of states): 56 s on 16 vCPUs (AMD EPYC).", "Together these used 2.9 vCPU-hours."]}}